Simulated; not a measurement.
{"formula": "MgCd3O4", "space_group": "Cmmm", "property": "relaxed structure and formation energy", "method": {"name": "r²SCAN", "program": "dft", "known_error": "On oxides and halides in our tests, it missed measured formation enthalpies by 0.07 eV per atom and volumes by 1% on average. Its competing phases and elements may have used any of our builds. Put on one zero, their energies agreed within 0.13 meV per atom in nine of ten, but about one magnetic run in fifty ended in another state."}, "notes": ["A learned potential took the relaxation's first steps, and DFT finished it. No distortion of lower symmetry was looked for, except any that an order of spins or orbitals brings, so the crystal may be unstable against one.", "The hull is built from a list of measured and predicted phases of these elements, in the same method. Most of those were relaxed by a learned potential and then loosely by DFT, which in a few left the potential's cell as it was.", "A label such as Cd1 counts that element's sites, in the structure's order.", "The formation energy is relative to hcp Mg, hcp Cd and O₂ molecules.", "The gap of an oxide of Zn, Cd, In or tetravalent Sn in r²SCAN is often half the real one."], "caution": "Some of these results are doubtful; see the notes after them.", "structure": {"cell": {"a": 6.524, "b": 9.219, "c": 3.245}, "sites": [["Mg", "2a", 0, 0, 0], ["Cd", "2b", 0.5, 0, 0], ["Cd", "4f", 0.25, 0.25, 0.5], ["O", "4h", 0.2318, 0, 0.5], ["O", "4i", 0, 0.237, 0]], "relaxed_in": "r²SCAN", "before_relaxation": {"source": "a guess, made by putting other elements into another crystal's structure, and relaxing or resizing it with learned potentials", "space_group": "Cmmm", "cell": {"a": 6.501, "b": 9.209, "c": 3.257}, "sites": [["Mg", "2a", 0, 0, 0], ["Cd", "2b", 0.5, 0, 0], ["Cd", "4f", 0.25, 0.25, 0.5], ["O", "4h", 0.2323, 0, 0.5], ["O", "4i", 0, 0.2368, 0]]}}, "values": {"formation_energy_eV_per_atom": -1.625, "energy_above_hull_meV_per_atom": 61, "cohesive_energy_eV_per_atom": 3.66, "band_gap_eV": 0.51, "gap_is_direct": true, "least_direct_gap_eV": 0.51, "density_g_per_cm3": 7.24, "volume_Å3_per_atom": 12.2, "magnetic_order": "none", "dimensions_of_bonding": 3, "is_polar": false, "nearest_neighbours_Å": {"Mg–O": 2.18, "Cd–O": 2.3}, "neighbours": {"Mg": "6 O (2 at 2.18 and 4 at 2.22 Å) [MgO₆ octahedron, angles 86 to 94°]", "Cd1": "6 O (4 at 2.39 and 2 at 2.42 Å) [CdO₆ octahedron, angles 86 to 94°]", "Cd2": "6 O (4 at 2.30 and 2 at 2.31 Å) [CdO₆ octahedron, angles 85 to 95°]", "O1": "2 Mg at 2.22 Å and 4 Cd (2 at 2.31 and 2 at 2.39 Å)", "O2": "1 Mg at 2.18 Å and 5 Cd (4 at 2.30 and 1 at 2.42 Å)"}, "shortest_distances_of_other_pairs_Å": {"Mg–Mg": 3.24, "Cd–Cd": 3.24, "Mg–Cd": 3.26}, "lowest_mixture_of_other_formulas": [{"formula": "CdO", "space_group": "Fm-3m", "share_of_atoms": 0.75, "formation_energy_eV_per_atom": -1.257, "structure_is_from": "the Materials Project"}, {"formula": "MgO", "space_group": "Fm-3m", "share_of_atoms": 0.25, "formation_energy_eV_per_atom": -2.973, "structure_is_from": "the Materials Project"}], "energy_above_that_mixture_meV_per_atom": 61}, "notes_on_the_results": {"notes": ["With a gap as narrow as this crystal's, r²SCAN can put the wrong valley lowest, as it does in Ge.", "Through its 6 O, Mg shares edges with 2 Mg and 10 Cd, and corners with 6 Cd. Through its 6 O, Cd1 shares edges with 2 Mg and 10 Cd, and corners with 6 Mg. Through its 6 O, Cd2 shares edges with 4 Mg and 8 Cd, and corners with 6 Cd (Cd–O–Cd 174°).", "Learned potentials relaxed some other structures of this formula and put them higher, and DFT didn't calculate them, so one may still be lower. The nearest is in space group P-43m, and is estimated to lie about 50 meV per atom higher.", "The relaxed crystal is itself among the listed phases, one built by analogy with a form of CaCd₃O₄.", "No moments survive from a start with parallel spins.", "The band gap is direct, at Γ."]}, "run_times": {"relaxation_and_ground_state": ["The learned potential PET-MAD, first guess at the structure, which DFT may not use (8 atoms): 10 s on 4 vCPUs (AMD EPYC).", "r²SCAN single point, 3 runs (8 atoms): from 8 s (384 k-points) to 11 s (96 k-points, spin-polarised) on 4 vCPUs, summing to 29 s.", "r²SCAN relaxation (8 atoms, 225 k-points, 5 steps): 10 s on 4 vCPUs (AMD EPYC).", "r²SCAN single point with band energies, 2 runs (8 atoms, 240 k-points): 8 s (bands at 16 k-points) and 15 s (bands at 208 k-points) on 4 vCPUs (AMD EPYC).", "Together these used 4.8 vCPU-minutes."]}}